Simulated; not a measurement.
{"formula": "Pd2Bi", "space_group": "Cmcm", "property": "plasma frequency and Fermi velocity", "method": {"name": "r²SCAN", "program": "The DFT code and BoltzTraP2 26.3.1", "known_error": "In our tests on 28 metals, its plasma frequencies missed the measured ones by 13% in the median and were mostly too high, most of all in the magnets Fe and FeSn, at 1.7 and 2.6 times the measured."}, "notes": ["BoltzTraP2 interpolated the bands from 318 irreducible k-points. The sums over the Fermi surface are at 300 K, without spin–orbit coupling. The plasma frequency is Drude's, unscreened. All electrons are taken to have one mean free path λ, which isn't calculated. Correlations that make electrons heavier are left out."], "caution": "The crystal's structure or ground state is in some doubt; see the notes after the results.", "values": {"plasma_frequency_eV": 4.9, "rms_fermi_velocity_1e5_m_per_s": 5.85, "resistivity_times_mean_free_path_1e-16_ohm_m2": 13.1, "lowest_plasma_frequency_eV": 4.1, "highest_plasma_frequency_eV": 5.8, "resistivity_times_mean_free_path_along_best_axis_1e-16_ohm_m2": 10.0, "resistivity_times_mean_free_path_along_worst_axis_1e-16_ohm_m2": 18.5}, "structure": {"cell": {"a": 4.11, "b": 13.169, "c": 4.131}, "sites": [["Pd", "4c", 0, 0.0804, 0.25], ["Pd", "4c", 0, 0.7483, 0.25], ["Bi", "4c", 0, 0.3945, 0.25]], "relaxed_in": "r²SCAN", "starting_structure": "a calculated one from the Alexandria database"}, "ground_state": {"method": "r²SCAN", "program": "dft", "energy_above_hull_meV_per_atom": 38, "magnetic_order": "none"}, "notes_on_the_results": {"notes": ["The plasma frequency is 5.80 eV along a, 4.64 along c and 4.10 along b, with a root mean square of 4.90. On their own k-mesh, these sums have 0.50 states per eV and atom at the Fermi level.", "The resistivity times λ is 10.0 × 10⁻¹⁶ Ω m² along a, 13.3 along c and 18.5 along b, with a harmonic mean of 13.1.", "The remaining notes are on the crystal's structure and ground state.", "Another structure of this formula, one from Alexandria in space group I4/mmm, lies 7 meV per atom below the crystal."]}, "run_times": {"this_property": ["r²SCAN single point with band energies (6 atoms, 400 k-points, bands at 132 k-points): 18 s on 4 vCPUs (AMD EPYC).", "r²SCAN single point with band energies, 2 runs (6 atoms, 400 k-points): 9 s (bands at 318 k-points) and 15 s (bands at 320 k-points) on 16 vCPUs (AMD EPYC).", "BoltzTraP2, band interpolation and Boltzmann transport, 2 runs (6 atoms, 5 bands): 10 s (132 irreducible k-points) and 11 s (318 irreducible k-points) on 4 vCPUs (AMD EPYC).", "Together these used 9.0 vCPU-minutes."]}}